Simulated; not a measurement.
{"formula": "Sc3Cu2Au", "space_group": "P4/mmm", "property": "optical response and colour of a metal", "method": {"name": "r²SCAN", "program": "dft", "known_error": "In our tests on 21 metals, its reflectance near 633 nm missed the measured one by 4 percentage points in the median, but by 19 to 28 in copper, TiN and AuAl₂, and in an earlier test by 38 in VN."}, "notes": ["The spectrum is that of independent particles, without local fields or spin–orbit coupling. The free electrons' damping isn't calculated, but taken as 0.1 eV. The transitions between bands are smeared by 0.1 eV, and their lifetimes, which would smooth peaks and dips, are left out.", "A reflectance is a flat surface's at normal incidence, and the colour is that of its mirror reflection in daylight. They and ε are means over polarisations. The film is free-standing and has that mean ε, and the sunlight is AM1.5G. The sphere is far smaller than the wavelength, and a value for a range is a mean over photon energy. The dip is the lowest clear local minimum from 390 to 750 nm, and its place is only rough.", "r²SCAN puts the filled d bands of Cu too high, so any transitions from them begin too low, in a true metal by some tenths of an eV.", "The lowest plasmon is taken as the first energy at which ε₁ rises through zero with an ε₂ under 2, or under 5 if that zero is sharp. The strongest peak of energy loss can lie far higher. Over 8 eV ε₁ often grazes zero, so the plasmon can be many eV wide, and another zero could have counted. Its energy hasn't been tested against measurement."], "values": {"unscreened_plasma_energy_of_free_electrons_eV": 5.11, "least_unscreened_plasma_energy_over_polarisations_eV": 4.47, "polarisation_of_plasmon_and_onset": "across c", "lowest_plasmon_eV": 12.53, "interband_onset_eV": null, "reflectance_percent": {"450 nm": 28, "550 nm": 35, "633 nm": 49, "650 nm": 51}, "permittivity_at_633_nm": {"ε1": -3.2, "ε2": 6.4}, "dip_in_reflectance": {"wavelength_nm": 480, "reflectance_percent": 26}, "interband_ε2": {"0.5 eV": 81, "0.75 eV": 33, "1 eV": 14, "1.25 eV": 7.4, "1.5 eV": 7.3, "2 eV": 6.0, "3 eV": 7.9, "5 eV": 9.2}, "plasmonic_quality_−ε1/ε2_at_633_nm": 0.5, "colour_CIELAB": {"L*": 67, "a*": 11, "b*": 12, "C*": 16}, "sunlight_absorbed_by_an_opaque_piece_percent": 40, "daylight_through_a_10_nm_film_percent": 56, "width_of_hyperbolic_range_eV": 0.0, "absorption_of_a_small_sphere_in_water_um2_per_um3": {"400 to 700 nm": 27, "700 to 1350 nm": 8.4}, "mean_interband_ε2_from_800_to_2500_nm": 22}, "structure": {"cell": {"a": 3.295, "c": 9.822}, "sites": [["Sc", "1a", 0, 0, 0], ["Sc", "2g", 0, 0, 0.3229], ["Cu", "2h", 0.5, 0.5, 0.161], ["Au", "1d", 0.5, 0.5, 0.5]], "relaxed_in": "r²SCAN", "starting_structure": "a calculated one from the Alexandria database"}, "ground_state": {"method": "r²SCAN", "program": "dft", "energy_above_hull_meV_per_atom": 15, "magnetic_order": "none"}, "notes_on_the_results": {"notes": ["The free electrons' plasma energy is 5.11 eV (5.4 across c and 4.5 along c). The plasmon is given for light polarised across c, where the crystal conducts best. That polarisation's ε₁ first rises through zero at 2.31 eV, but with an ε₂ of 5.5 that is too damped to count as a plasmon. The lowest zero that is sharp, or has little loss, is the plasmon at 12.53 eV.", "Up to 8 eV, the mean ε₂ of the transitions between bands has a local peak of 9.4 at 5.2 eV. For light polarised across c, the ε₂ of the transitions between bands is already over 1 at 0.3 eV, the lowest energy that is looked at, so no onset is given. A clear window, in which it stays under 1 just above the plasmon, is looked for only where the plasmon lies under 5 eV.", "At 633 nm, depending on the polarisation, it reflects 48% across c and 51% along c, a contrast of 3 points.", "Between 0.5 and 5 eV, a small sphere of it in water absorbs with its most prominent peak at 2.17 eV, where its cross-section for each volume is 34 μm² per μm³ and ε is −1.6 + 5.8i for the polarisation that absorbs most. By 5 eV that cross-section has risen further, to 44. The sphere's plasmon needs ε₁ near −3.5 and a small ε₂.", "From 5.45 eV to 5.93 eV, ε₁ is negative for one polarisation and positive for another. But to count as hyperbolic it has to be larger in size than ε₂ in both, and no such range is 0.05 eV wide. Within that stretch it comes nearest at 5.62 eV, where ε is −0.76 + 9.2i across c and 0.72 + 9.3i along c."]}, "run_times": {"this_property": ["r²SCAN single point with independent-particle optics (6 atoms, 588 k-points, 147-point k-mesh for the optics, 95 bands, k·p interpolation between the k-points): 37 s on 4 vCPUs (AMD EPYC)."]}}